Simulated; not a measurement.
{"formula": "ScPt", "space_group": "Pm-3m", "property": "relaxed structure and ground state", "method": {"name": "revPBE+D3", "program": "dft", "in_general": "The crystal is relaxed with density functional theory in a plane-wave PAW code, using revPBE+D3, with spin. That is revPBE, a GGA functional, with the D3(BJ) correction for dispersion forces. DFT starts from a learned potential's guess (PET-MAD or PET-OMat) where that lies near the starting structure, and from the starting structure too where the guess goes far. A few collinear magnetic orders are tried wherever a moment survives, and the relaxation keeps the starting symmetry unless such an order lowers it. All this is at 0 K, for perfectly ordered crystals, without zero-point energy, spin–orbit coupling or a Hubbard U."}, "values": {"volume_Å3_per_atom": 17.01, "density_g_per_cm3": 11.71, "formation_energy_eV_per_atom": -1.237, "band_gap_eV": 0.0, "magnetic_order": "none"}, "structure": {"cell": {"a": 3.241}, "sites": [["Sc", "1a", 0, 0, 0], ["Pt", "1b", 0.5, 0.5, 0.5]], "relaxed_in": "revPBE+D3", "starting_structure": "a measured one from the Crystallography Open Database", "before_relaxation": {"space_group": "Pm-3m", "cell": {"a": 3.268}, "sites": [["Sc", "1a", 0, 0, 0], ["Pt", "1b", 0.5, 0.5, 0.5]]}}, "measured": ["Measured at an unlisted temperature: a = 3.268 Å (Physical Review, Section A 137, 119, 1965; COD 1523662). The relaxed volume is 2.5% smaller."], "notes_on_the_results": {"notes": ["Relaxed ScPt: space group Pm-3m, 2 atoms in the primitive cell, 17.01 Å³ per atom, 11.71 g/cm³", "Neighbours: Sc has 8 Pt at 2.81 Å and 6 Sc at 3.24 Å. Pt has 8 Sc at 2.81 Å and 6 Pt at 3.24 Å.", "Formation energy: −1.237 eV per atom, from hcp Sc (space group P6_3/mmc) and fcc Pt (space group Fm-3m).", "Magnetism: no moments. No lower state came from starting with parallel spins.", "Band gap (revPBE+D3): none, so it is a metal. The density of states at the Fermi level, averaged over about 0.1 eV, is 0.62 per eV per atom."]}, "run_times": {"this_calculation": ["revPBE+D3 single point, 4 runs (2 atoms): from 3 s (256 k-points, spin-polarised) to 4 s (1,458 k-points, spin-polarised, light settings) on 4 vCPUs (Intel Xeon), summing to 15 s.", "revPBE+D3 relaxation, 2 runs (2 atoms): 8 s (2,916 k-points, 6 steps) and 8 s (6,912 k-points, 4 steps) on 4 vCPUs (Intel Xeon).", "revPBE+D3 single point with band energies (2 atoms, 1,372 k-points, bands at 204 k-points): 5 s on 4 vCPUs (Intel Xeon).", "s-dftd3, D3 dispersion energies at several volumes (2 atoms): 1 s on 4 vCPUs (AMD EPYC).", "Together these used 2.5 vCPU-minutes."]}}